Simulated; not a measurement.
{"formula": "Mn2TiS4", "space_group": "C2/m", "property": "electric field gradients and quadrupole couplings", "method": {"name": "r²SCAN", "program": "dft", "known_error": "In our tests on 74 crystals, none a known magnet or with a U, 83 quadrupole couplings lay typically 10% from the measured ones, but small ones can be far off, and in four salts with nearly degenerate d orbitals Fe's Mössbauer splittings were mostly 1.6 to 3 times too large."}, "notes": ["The gradients are for atoms at rest. Vzz is the tensor's principal value of largest size. A coupling is the size of eQVzz/h, for the isotope's tabulated quadrupole moment Q (Stone, IAEA, INDC(NDS)-0833, 2021). A site's number counts its element's sites in the structure's order.", "The gradients are those of the magnetic state, whose order, uneven filling of the orbitals or slight distortion can give a site a gradient or an asymmetry that the structure's symmetry forbids. Where it makes a site's atoms differ, the largest is given. An NQR line leaves out the hyperfine field of that order, which would split it.", "The remaining notes are on the crystal's structure and ground state.", "r²SCAN can choose the wrong magnetic order, or give one to a crystal that really has none."], "caution": "The crystal's structure or ground state is in some doubt; see the notes after the results.", "structure": {"cell": {"a": 12.641, "b": 3.553, "c": 6.261, "beta": 116.52}, "sites": [["Mn", "4i", 0.2742, 0, 0.3056], ["Ti", "2a", 0, 0, 0], ["S", "4i", 0.1132, 0, 0.4263], ["S", "4i", 0.3694, 0, 0.0261]], "relaxed_in": "r²SCAN", "starting_structure": "a calculated one from the Open Quantum Materials Database"}, "values": {"sites": {"Mn": {"Vzz_1e21_V_per_m2": -1.17, "asymmetry": 0.27, "Vzz_axis": "towards a neighbouring S", "isotope": "55Mn", "quadrupole_coupling_size_MHz": 9.31, "highest_NQR_line_MHz": 2.75}, "Ti": {"Vzz_1e21_V_per_m2": -2.85, "asymmetry": 0.27, "isotope": "49Ti", "quadrupole_coupling_size_MHz": 17.0, "highest_NQR_line_MHz": 3.62}, "S1": {"Vzz_1e21_V_per_m2": -1.52, "asymmetry": 0.33, "isotope": "33S", "quadrupole_coupling_size_MHz": 2.55, "highest_NQR_line_MHz": 1.3}, "S2": {"Vzz_1e21_V_per_m2": -2.82, "asymmetry": 0.44, "isotope": "33S", "quadrupole_coupling_size_MHz": 4.73, "highest_NQR_line_MHz": 2.44}}}, "ground_state": {"method": "r²SCAN", "program": "dft", "energy_above_hull_meV_per_atom": 64, "magnetic_order": "antiferromagnetic"}, "notes_on_the_results": {"notes": ["By Löwdin's projections, Mn's d orbitals hold 5.38 electrons, and dxy + dx²−y² − (dxz + dyz)/2 − dz² is −0.02, with z along the axis of Vzz. These counts move charge from anions to cations, so they compare only between sites with like neighbours, and to about 0.03 electron. A positive imbalance makes Vzz more positive, but uneven p orbitals, which aren't counted, often outweigh it.", "The remaining notes are on the crystal's structure and ground state.", "Calculated moments can open a gap as narrow as this crystal's in one that is really a metal, as r²SCAN's do in TaSe₂, though a real gap may also be wider."]}, "run_times": {"this_property": ["r²SCAN single point with electric field gradients (7 atoms, 768 k-points, spin-polarised): 44 s on 16 vCPUs (AMD EPYC).", "r²SCAN single point (7 atoms, 768 k-points, spin-polarised): 50 s on 16 vCPUs (AMD EPYC).", "Together these used 25 vCPU-minutes."]}}